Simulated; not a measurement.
{"formula": "Na3Pb2US6", "space_group": "C2/m", "property": "Bader charges", "method": {"name": "r²SCAN, with Bader's analysis of the density", "program": "our DFT code", "known_error": "In our tests on over 100 crystals, our DFT code's and VASP's mean charges of an element differed by 0.01 e in the median, and by about 0.3 e at most, in perchlorates, where our DFT code's match a calculation with all the electrons."}, "notes": ["A Bader charge is not an oxidation state: in a salt it's usually smaller, and in an alloy it also counts how the atoms share the space.", "Our own script averages the atoms' charges, and gives any maximum of the density on a bond between two like atoms of a non-metal or metalloid to those atoms.", "The values leave out spin–orbit coupling.", "The remaining notes are on the crystal's structure and ground state.", "A partly filled 5f shell has several states in r²SCAN, and a calculation can end in one that is up to 0.1 eV per atom above the lowest, with another gap and another ranking of the magnetic orders.", "The ground state's moments on uranium are the spins alone, without the orbital moments that spin–orbit coupling brings. The real moments on uranium, and their order, may be quite different, or they may vanish.", "r²SCAN puts the filled 5f levels of uranium too high and the empty ones too low, so the real gap may be much wider than r²SCAN's.", "With spin–orbit coupling a gap in r²SCAN is usually too narrow, so it needn't be nearer the real one than the gap without.", "r²SCAN can choose the wrong magnetic order, or give one to a crystal that really has none."], "structure": {"cell": {"a": 7.187, "b": 12.453, "c": 6.976, "beta": 110.39}, "sites": [["Na", "2a", 0, 0, 0], ["Na", "4g", 0, 0.3295, 0], ["Pb", "4h", 0, 0.1661, 0.5], ["U", "2d", 0, 0.5, 0.5], ["S", "4i", 0.2771, 0, 0.7298], ["S", "8j", 0.2298, 0.3491, 0.7359]], "relaxed_in": "r²SCAN", "starting_structure": "a calculated one from the Alexandria database"}, "values": {"mean_charges_e": {"Na": 0.87, "Pb": 1.07, "U": 2.18, "S": -1.16}, "mean_basin_volumes_Å3": {"Na": 9.8, "Pb": 24.4, "U": 18.6, "S": 32.6}}, "ground_state": {"method": "r²SCAN", "program": "our DFT code", "energy_above_hull_meV_per_atom": 0, "magnetic_order": "antiferromagnetic"}, "run_times": {"this_property": ["Our DFT code, r²SCAN single point with Bader charges (24 atoms, 80 k-points, spin-polarised): 75 s on 16 vCPUs (Intel Xeon)."]}}